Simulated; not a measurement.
{"formula": "Pd4Au3Ga", "space_group": "I4/mmm", "property": "orbital make-up of the electronic states", "method": {"name": "r²SCAN, with Löwdin's projections of the states", "program": "our DFT code", "known_error": "In our tests on 61 crystals, our DFT code and VASP agreed within 0.05 eV on a centre and 1 point on a share nine times in ten, but another choice of orbitals often changes a share by 10 to 60% of itself, and typically moves a centre by 0.1 eV, or by 0.3 for an early metal's d and 0.7 for a metal's p."}, "notes": ["Our DFT code projects the states on free atoms' orbitals, made orthogonal by Löwdin's method, and our own script averages over energy, so counts and shares are approximate.", "A shell's centre is the mean energy of the middle 80% of its filled states, over all its element's atoms, and its marks are the means around their 10% and 90% points. Its count includes its share of the bonds, so a formally empty shell has one too.", "Energies are from the Fermi level, and states are counted down to −12 eV, or −17 for Ga 4s and Ga 4p. A shell may have gaps between its marks, so its centre is a mean and needn't be a level. Weight in a distant band can pull a mark far out, and the centre too.", "Densities of states are of both spins, and are converged to about 5%, except beside narrow peaks and in dips. Those at the Fermi level are averaged over about 0.1 eV, so beside a steep edge they take in its tail.", "The rest of the states lies in shells that aren't named, such as most elements' outer s, or in no orbital, as between the atoms. Most metals' empty p shells aren't projected on, so their neighbours' counts and shares take in part of that weight.", "These states are calculated without spin–orbit coupling, which would split Au 5d."], "values": {"filled_shells": {"Pd 4d": {"electrons_per_atom": 9.4, "centre_eV": -2.51, "lower_mark_eV": -5.1, "upper_mark_eV": -0.9}, "Au 5d": {"electrons_per_atom": 9.7, "centre_eV": -4.12, "lower_mark_eV": -5.7, "upper_mark_eV": -1.5}, "Ga 4s": {"electrons_per_atom": 1.3, "centre_eV": -6.71, "lower_mark_eV": -8.8, "upper_mark_eV": -1.3}, "Ga 4p": {"electrons_per_atom": 2.0, "centre_eV": -4.16, "lower_mark_eV": -6.5, "upper_mark_eV": -1.2}}, "states_at_the_fermi_level_per_eV_per_atom": 0.16, "mean_states_per_eV_per_atom_in_ranges_from_the_fermi_level": {"−1.5 to 0 eV": 1.09, "−0.3 to 0 eV": 0.18, "0 to 0.3 eV": 0.19, "0 to 1.5 eV": 0.28}, "shares_at_the_fermi_level_percent": {"Pd 4d": 37, "Ga 4p": 15, "Au 5d": 14, "Ga 4s": 6, "the rest": 29}, "states_at_the_fermi_level_per_eV_per_atom_of_its_element": {"Pd 4d": 0.12, "Au 5d": 0.062, "Ga 4s": 0.072, "Ga 4p": 0.19}}, "structure": {"cell": {"a": 4.171, "c": 14.504}, "sites": [["Pd", "8g", 0, 0.5, 0.1184], ["Au", "2a", 0, 0, 0], ["Au", "4e", 0, 0, 0.2492], ["Ga", "2b", 0, 0, 0.5]], "relaxed_in": "r²SCAN", "starting_structure": "a calculated one from the Alexandria database"}, "ground_state": {"method": "r²SCAN", "program": "our DFT code", "energy_above_hull_meV_per_atom": 15, "magnetic_order": "none"}, "notes_on_the_results": {"notes": ["Within 1.5 eV of the Fermi level the density of states, per eV and atom and averaged over about 0.1 eV, is highest (2.11) at the lower end of that range. Within 1.5 eV of the Fermi level it is lowest (0.16) at the Fermi level."]}, "run_times": {"this_property": ["Our DFT code, r²SCAN single point with density of states (8 atoms, 9×9×9 k-mesh, 16×16×16 k-mesh for the density of states): 22 s on 16 vCPUs (AMD EPYC)."]}}